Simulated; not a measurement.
{"formula": "MoRuB", "space_group": "Pnma", "property": "Mössbauer parameters", "of": {"nucleus": "99Ru"}, "method": {"name": "r²SCAN", "program": "dft", "known_error": "In our tests its isomer shifts missed 11 measured ones by 0.06 mm/s on average, of a range of 1.9."}, "notes": ["The parameters are for atoms at rest. Velocities are for the γ ray of 89.4 keV. The coupling is eQVzz, for the excited level's tabulated quadrupole moment Q of +231 mb (Stone, IAEA, INDC(NDS)-0833, 2021).", "The isomer shift is against Ru metal, from the density at the nucleus by a straight line that is fitted to the measured shifts of 11 sites. Four of those are complex ions, which we calculated in salts of our own choice. We haven't compared this nucleus's calculated couplings with measured ones."], "values": {"sites": {"Ru": {"isomer_shift_mm_per_s": -0.05, "quadrupole_coupling_mm_per_s": -0.68, "Vzz_1e21_V_per_m2": -8.75, "asymmetry": 0.39, "Vzz_axis": "along c"}}}, "structure": {"cell": {"a": 6.823, "b": 2.934, "c": 6.98}, "sites": [["Mo", "4c", 0.0246, 0.25, 0.1603], ["Ru", "4c", 0.1642, 0.25, 0.5446], ["B", "4c", 0.2543, 0.25, 0.8418]], "relaxed_in": "r²SCAN", "starting_structure": "a calculated one from the Alexandria database"}, "ground_state": {"method": "r²SCAN", "program": "dft", "energy_above_hull_meV_per_atom": 69, "magnetic_order": "none"}, "notes_on_the_results": {"notes": ["By Löwdin's projections, Ru's d orbitals hold 7.16 electrons, and dxy + dx²−y² − (dxz + dyz)/2 − dz² is +0.01, with z along the axis of Vzz. These counts move charge from anions to cations, so they compare only between sites with like neighbours, and to about 0.03 electron. A positive imbalance makes Vzz more positive, but uneven p orbitals, which aren't counted, often outweigh it."]}, "run_times": {"this_property": ["r²SCAN single point with electric field gradients (12 atoms, 1,344 k-points): 12 s on 16 vCPUs (AMD EPYC).", "r²SCAN single point with electric field gradients (12 atoms, 600 k-points): 21 s on 4 vCPUs (AMD EPYC).", "r²SCAN single point (12 atoms, 600 k-points): 39 s on 4 vCPUs (Intel Xeon).", "Together these used 7.2 vCPU-minutes."]}}